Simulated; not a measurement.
{"formula": "CaYPt4Si4", "space_group": "P4mm", "property": "optical response and colour of a metal", "method": {"name": "r²SCAN", "program": "dft", "known_error": "In our tests on 21 metals, its reflectance near 633 nm missed the measured one by 4 percentage points in the median, but by 19 to 28 in copper, TiN and AuAl₂, and in an earlier test by 38 in VN."}, "notes": ["The spectrum is that of independent particles, without local fields or spin–orbit coupling. The free electrons' damping isn't calculated, but taken as 0.1 eV. The transitions between bands are smeared by 0.1 eV, and their lifetimes, which would smooth peaks and dips, are left out.", "A reflectance is a flat surface's at normal incidence, and the colour is that of its mirror reflection in daylight. They and ε are means over polarisations. The film is free-standing and has that mean ε, and the sunlight is AM1.5G. The sphere is far smaller than the wavelength, and a value for a range is a mean over photon energy. The dip is the lowest clear local minimum from 390 to 750 nm, and its place is only rough.", "The lowest plasmon is taken as the first energy at which ε₁ rises through zero with an ε₂ under 2, or under 5 if that zero is sharp. The strongest peak of energy loss can lie far higher. Over 8 eV ε₁ often grazes zero, so the plasmon can be many eV wide, and another zero could have counted. Its energy hasn't been tested against measurement."], "values": {"unscreened_plasma_energy_of_free_electrons_eV": 4.77, "least_unscreened_plasma_energy_over_polarisations_eV": 2.34, "polarisation_of_plasmon_and_onset": "across c", "lowest_plasmon_eV": 18.35, "interband_onset_eV": null, "reflectance_percent": {"450 nm": 34, "550 nm": 50, "633 nm": 57, "650 nm": 59}, "permittivity_at_633_nm": {"ε1": -6.2, "ε2": 11}, "dip_in_reflectance": {"wavelength_nm": 440, "reflectance_percent": 33}, "interband_ε2": {"0.5 eV": 54, "0.75 eV": 43, "1 eV": 38, "1.25 eV": 29, "1.5 eV": 17, "2 eV": 9.9, "3 eV": 8.6, "5 eV": 7.6}, "plasmonic_quality_−ε1/ε2_at_633_nm": 0.59, "colour_CIELAB": {"L*": 76, "a*": -2, "b*": 16, "C*": 16}, "sunlight_absorbed_by_an_opaque_piece_percent": 39, "daylight_through_a_10_nm_film_percent": 40, "width_of_hyperbolic_range_eV": 0.0, "absorption_of_a_small_sphere_in_water_um2_per_um3": {"400 to 700 nm": 25, "700 to 1350 nm": 5.6}, "mean_interband_ε2_from_800_to_2500_nm": 35}, "structure": {"cell": {"a": 4.181, "c": 9.881}, "sites": [["Ca", "1a", 0, 0, 0], ["Y", "1b", 0.5, 0.5, 0.4903], ["Pt", "1a", 0, 0, 0.3749], ["Pt", "1b", 0.5, 0.5, 0.1241], ["Pt", "2c", 0.5, 0, 0.7456], ["Si", "1a", 0, 0, 0.6157], ["Si", "1b", 0.5, 0.5, 0.8793], ["Si", "2c", 0.5, 0, 0.2481]], "relaxed_in": "r²SCAN", "starting_structure": "a calculated one, made by putting other elements into a structure from the Materials Project or the Crystallography Open Database and relaxing it with the learned potential PET-OMat"}, "ground_state": {"method": "r²SCAN", "program": "dft", "energy_above_hull_meV_per_atom": 0, "magnetic_order": "none"}, "notes_on_the_results": {"notes": ["The free electrons' plasma energy is 4.77 eV (5.6 across c and 2.3 along c). The plasmon is given for light polarised across c, where the crystal conducts best. That polarisation's ε₁ first rises through zero at 2.68 eV, but with an ε₂ of 7.7 that is too damped to count as a plasmon. The lowest zero that is sharp, or has little loss, is the plasmon at 18.35 eV.", "Up to 8 eV, the mean ε₂ of the transitions between bands has a local peak of 9.3 at 3.2 eV. For light polarised across c, the ε₂ of the transitions between bands is already over 1 at 0.3 eV, the lowest energy that is looked at, so no onset is given. A clear window, in which it stays under 1 just above the plasmon, is looked for only where the plasmon lies under 5 eV.", "At 633 nm, by axis, ε is −3.7 + 9.3i across c and −11 + 13i along c. Depending on the polarisation, it reflects 51% across c and 68% along c, a contrast of 17 points.", "Between 0.5 and 5 eV, a small sphere of it in water absorbs with its most prominent peak at 2.57 eV, where its cross-section for each volume is 34 μm² per μm³ and ε is −1.2 + 6.0i. By 5 eV that cross-section has risen further, to 48. The sphere's plasmon needs ε₁ near −3.5 and a small ε₂.", "From 0.3 eV, the lowest energy that is looked at, to 0.99 eV, ε₁ is negative for one polarisation and positive for another, and that is the widest of several such stretches. But to count as hyperbolic it has to be larger in size than ε₂ in both, and no such range is 0.05 eV wide. Within that stretch it comes nearest at 0.70 eV, where ε is −56 + 42i across c and 25 + 62i along c."]}, "run_times": {"this_property": ["r²SCAN single point with independent-particle optics (10 atoms, 384 k-points, 82 empty bands, k·p interpolation between the k-points): 34 min on 4 vCPUs (AMD EPYC)."]}}